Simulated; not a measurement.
{"formula": "CeHf3O8", "space_group": "P-1", "property": "point defect", "of": {"defect": "Nb on Hf's site", "site": ["Hf", "2i", 0.2225, 0.7101, 0.4822]}, "method": {"name": "r²SCAN supercell at one k-point, searched from several starting structures in PBEsol, corrected for its size, and set against HSE06's band edges", "program": "VASP 6.6.1, with our DFT code for the band edges and the permittivity, and pydefect 0.10.1 for the correction", "known_error": "Twenty donors' levels were 0.15 eV from measured ones on average, but the seven deeper than 0.1 eV were 0.4 off and the worst 1.4; formation energies were 0.5 eV off for Schottky and Frenkel pairs, nearly all in halides, and a like calculation of neutral oxygen vacancies was 0.8 eV off."}, "notes": ["Charges from +1 to −1 were calculated, in a supercell of 96 atoms whose images lie 10.9 Å apart. There, at one mean-value k-point, away from Γ, VASP relaxed twelve defect structures with PBEsol, and then, with r²SCAN, the best at each charge that the defect held. A relaxation stops, often at its first step in the second functional, once it is predicted to gain under 4 meV more in the first or 8 meV in the second, and that gain is counted. One that runs out of steps may have up to 50 meV left. The size correction (after Kumagai and Oba) uses a static permittivity of 20 to 31 by axis. Of three sites it is on the one that is lowest at a charge of +1, by 0.07 and 0.19 eV in PBEsol. Its other charges were started only there, and on another site its levels may differ.", "The band edges are HSE06's, by our DFT code, 3.9 eV apart. Aligned by the mean electrostatic potential, HSE06's valence-band top lies 0.66 eV below r²SCAN's, and its conduction-band bottom 0.93 eV above r²SCAN's, whose gap is 2.34 eV with the supercell's settings. These values leave out spin–orbit coupling, which narrows the ground state's gap by 0.09 eV. Unless it is said below, a deep level stays put while those edges move, so its depth changes by that edge's shift.", "Only the nearest neighbours are listed, so longer bonds may be left out.", "The remaining notes are on the crystal's structure and ground state.", "The gap in r²SCAN is typically 20 to 30% too narrow, by our tests."], "caution": "Some of these results are doubtful; see the notes after them.", "structure": {"cell": {"a": 5.239, "b": 5.429, "c": 10.404, "alpha": 89.47, "beta": 88.98, "gamma": 82.34}, "sites": [["Ce", "2i", 0.2369, 0.2131, 0.2633], ["Hf", "2i", 0.2225, 0.7101, 0.4822], ["Hf", "2i", 0.2289, 0.2222, 0.7698], ["Hf", "2i", 0.2333, 0.7095, 0.9865], ["O", "2i", 0.0119, 0.4838, 0.1216], ["O", "2i", 0.0455, 0.9601, 0.1212], ["O", "2i", 0.0505, 0.465, 0.6238], ["O", "2i", 0.065, 0.9808, 0.6203], ["O", "2i", 0.4281, 0.9067, 0.8629], ["O", "2i", 0.4434, 0.8539, 0.3464], ["O", "2i", 0.4483, 0.3687, 0.4094], ["O", "2i", 0.4683, 0.3985, 0.8906]], "relaxed_in": "r²SCAN", "starting_structure": "an ordered model of a disordered alloy, made by putting other elements into a structure from the Materials Project or the Crystallography Open Database and relaxing it with the learned potential PET-OMat"}, "values": {"stable_charges": null, "transition_levels": null}, "ground_state": {"method": "r²SCAN", "program": "our DFT code", "energy_above_hull_meV_per_atom": 62, "magnetic_order": "none"}, "notes_on_the_results": {"notes": ["The defect's levels aren't settled, since at a charge of −1 a run didn't finish or didn't settle.", "The study goes on without counting those runs of the defect, so none of the numbers below is settled. As the Fermi level rises through the gap, the defect's charge goes from +1 to 0. (+1/0) lies 2.87 eV above the valence-band top and 1.06 eV below the conduction-band bottom. But one of the defect's orbitals is on the border between those that move with their band edge and those that don't, which leaves its acceptor level (between 3.37 and 3.92 eV above the valence-band top) unsettled. A missing state could only deepen the donor level.", "At a charge of +1, it has 7 O at 1.93 to 2.35 Å, where Hf had 7 O at 2.03 to 2.36 Å. At a charge of 0, with one unpaired electron and 61% of the atoms' spin on four Ce, it has 7 O at 1.93 to 2.36 Å, where Hf had 7 O at 2.03 to 2.36 Å.", "Formation energy, not settled: −0.07 eV with the Fermi level in mid-gap (−2.03 eV at the valence-band top and 0.84 eV at the conduction-band bottom), under the conditions of growth that favour the defect most, with chemical potentials, counted from the elements at 0 K, of −2.90 eV for Nb and −5.14 eV for Hf, in equilibrium with solid CeO₂ from the Materials Project, solid HfO₂ from the Materials Project and solid CeNbO₄ from the Materials Project. Where the energy is below zero, the defect would form until it had moved the Fermi level. These energies put the crystal 62 meV per atom above its competing phases of other formulas, so it is taken as level with them, which narrows the chemical potentials' range or fixes them.", "At a charge of 0 the defect can capture a hole from the valence-band top, which frees 2.87 eV. Its luminescence isn't settled, since its levels aren't, so these numbers are only for information. The atoms then move, by 0.4 amu^½ Å in mass-weighted distance, and give 0.25 eV to phonons, so the emission peaks at 2.61 eV. Of that relaxation, 0.21 eV is the correction for the cell's size, mostly for the ions' polarisation beyond it. The motion and its forces are only those within the cell. They relax too little within the cell for the phonons' energy to be told from noise, but by a classical estimate the band is 0.27 eV wide at half its height at 300 K. As it came, that energy is 68 meV, for a Huang–Rhys factor of 3.7, which is only for information. The two states' parabolas cross 6.7 eV up, which is the classical barrier to capture without light. Any error in HSE06's gap passes into these energies.", "At a charge of −1 at least one starting structure didn't settle, or rearranged the whole cell, and is left out. Where Nb has a partly filled d or f shell, its levels are less sure, since r²SCAN misplaces such a shell. Much of the conduction-band bottom lies on Ce, whose 4f levels r²SCAN misplaces, so the defect's levels are less sure than usual. At a charge of −1 the extra electrons spread widely from each of the search's usual starting structures that settled in PBEsol, whose conduction band lies too low. A DX centre isn't ruled out."]}, "run_times": {"this_property": ["Our DFT code, r²SCAN single point (24 atoms, 40 k-points): 22 s on 4 vCPUs (AMD EPYC 9R45).", "Our DFT code, HSE06 single point with band energies (24 atoms, 50 k-points, bands at 3 k-points): 9.1 min on 16 vCPUs (AMD EPYC).", "Our DFT code, r²SCAN single point with band energies (24 atoms, 64 k-points, bands at 4 k-points): 18 s on 16 vCPUs (AMD EPYC).", "Our DFT code, r²SCAN DFPT Γ-point phonons, permittivity and Born charges with their ground state (24 atoms, 50 k-points, 72-point k-mesh for the field's response in a reduced basis): 28 min on 16 vCPUs (AMD EPYC).", "pydefect, finite-size charge corrections, 13 runs: 2 to 3 s each on 4 vCPUs, summing to 31 s.", "Its runs, timed or not, include those on the perfect crystal, and any on an element, but not those behind its hull of competing phases."]}}